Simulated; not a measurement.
{"formula": "LaPdGe2", "space_group": "Cmcm", "property": "electric field gradients and quadrupole couplings", "method": {"name": "r²SCAN", "program": "dft", "known_error": "In our tests on 74 crystals, 83 quadrupole couplings of various elements lay typically 10% from the measured ones, and within 25% four times in five, though small ones can be far off."}, "notes": ["The gradients are for atoms at rest. Vzz is the tensor's principal value of largest size. A coupling is the size of eQVzz/h, for the isotope's tabulated quadrupole moment Q (Stone, IAEA, INDC(NDS)-0833, 2021). A site's number counts its element's sites in the structure's order."], "caution": "Some of these results are doubtful; see the notes after them.", "values": {"sites": {"La": {"Vzz_1e21_V_per_m2": 3.26, "asymmetry": 0.02, "Vzz_axis": "along b", "isotope": "139La", "quadrupole_coupling_size_MHz": 16.2, "highest_NQR_line_MHz": 3.48}, "Pd": {"Vzz_1e21_V_per_m2": null}, "Ge1": {"Vzz_1e21_V_per_m2": 9.64, "asymmetry": 0.14, "isotope": "73Ge", "quadrupole_coupling_size_MHz": 45.7, "highest_NQR_line_MHz": 7.6}, "Ge2": {"Vzz_1e21_V_per_m2": -10.4, "asymmetry": 0.1, "isotope": "73Ge", "quadrupole_coupling_size_MHz": 49.2, "highest_NQR_line_MHz": 8.19}}}, "structure": {"cell": {"a": 4.399, "b": 17.436, "c": 4.419}, "sites": [["La", "4c", 0, 0.1081, 0.25], ["Pd", "4c", 0, 0.3221, 0.25], ["Ge", "4c", 0, 0.4637, 0.25], ["Ge", "4c", 0, 0.7492, 0.25]], "relaxed_in": "r²SCAN", "starting_structure": "a calculated one from the Open Quantum Materials Database"}, "ground_state": {"method": "r²SCAN", "program": "dft", "energy_above_hull_meV_per_atom": 0, "magnetic_order": "none"}, "notes_on_the_results": {"notes": ["In 10²¹ V/m², Vzz comes out as −2.03 (asymmetry 0.36) at Pd. That isn't given as a value, since it's what is left of large parts that cancel, on which our codes have disagreed.", "At Ge1 and Ge2, a coarser mesh of k-points may change the gradient by up to a quarter, or by 0.04 × 10²¹ V/m² where it is small.", "The remaining notes are on the crystal's structure and ground state.", "Learned potentials relaxed some other structures of this formula and put them higher, and DFT didn't calculate them, so one may still be lower."]}, "run_times": {"this_property": ["r²SCAN single point with electric field gradients, 2 runs (8 atoms): 14 s (2,520 k-points) and 19 s (1,188 k-points) on 16 vCPUs."]}}